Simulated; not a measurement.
{"formula": "YAlWO6", "space_group": "P-31c", "property": "lattice thermal conductivity", "of": {"temperature_K": 300}, "method": {"name": "the phonons' Boltzmann equation with three-phonon, four-phonon and isotope scattering, and wave-like tunnelling between branches, on forces from r²SCAN", "program": "The DFT code, phono3py 4.13 and FourPhonon 1.3, with our own scripts for the force constants", "known_error": "In our test of r²SCAN near 300 K on 44 crystals that are bonded in three dimensions, it lay typically 13% above single crystals' measured values and 50% above polycrystals', and one in ten was off by a factor of 2."}, "notes": ["The crystal is taken as perfectly ordered, and any mixing of its elements on one kind of site, as in a solid solution, would usually lower the conductivity, and greatly if their masses differ widely.", "The conductivity is a mean over directions, for the perfect lattice as it is at 0 K, whether or not that survives to this temperature.", "The force constants were fitted to the forces in 78 randomly displaced supercells, with Born charges found by perturbation theory with r²SCAN.", "The strongest bonds set the cubic forces' share, which says little of a loosely held atom.", "The carriers' medians are weighted by the heat that each mode carries, and that of the free path needn't be the product of the other two. These medians follow whichever modes still carry the heat, so more scattering can raise them.", "Branches are counted from the lowest at each wavevector.", "The phonons' mesh has 405 wavevectors, and a listed mode's share of the heat is that of all its equivalent wavevectors together. The modes nearest Γ also stand for the longer waves that the mesh misses, so their shares, and those of the lowest frequencies, depend on the mesh.", "Tunnelling between branches is in the conductivity, and is left out of the shares of the heat and of the medians.", "Wavevectors q are in the reciprocal axes of the conventional cell.", "The values leave out spin–orbit coupling.", "The remaining notes are on the crystal's structure and ground state.", "In a wide-gap oxide of Ti, V, Nb, Ta, Mo or W, the gap in r²SCAN is typically 0 to 15% below the measured edge of absorption, by our tests."], "values": {"conductivity_W_per_m_K": 6.7, "conductivity_by_axis_W_per_m_K": {"a": 7.3, "b": 7.3, "c": 5.5}, "isotopically_pure_conductivity_W_per_m_K": 6.7, "conductivity_in_100_nm_grains_W_per_m_K": 4.5, "conductivity_by_axis_within_one_100_nm_grain_W_per_m_K": {"a": 4.8, "b": 4.8, "c": 3.8}, "frequency_below_which_heat_is_carried_in_100_nm_grains_cm-1": {"50%": 81, "90%": 224}, "percent_of_heat_by_the_lowest_three_branches_in_100_nm_grains": 55, "lattice_thermal_diffusivity_mm2_per_s": 2.6, "isochoric_heat_capacity_MJ_per_m3_K": 2.55, "heat_carriers": {"median_free_path_nm": 35, "median_speed_km_per_s": 3.1, "median_lifetime_ps": 9.5, "percent_of_heat_capacity_that_carries_half_the_heat": 0.8}, "frequency_below_which_heat_is_carried_cm-1": {"50%": 67, "90%": 176}, "percent_of_heat_by_frequency_cm-1": {"0 to 50": 28, "50 to 100": 47, "100 to 150": 12, "150 to 200": 4, "200 to 250": 3, "250 to 300": 1, "over 300": 4}, "percent_of_heat_by_branch": {"1": 21, "2": 20, "3": 26, "4": 7, "5": 7, "6": 5, "7 to 54": 15}, "modes_that_carry_the_most_heat": [{"branch": 3, "at": "q = (1/9, 0, 0)", "equivalent_wavevectors": 6, "frequency_cm-1": 61, "speed_km_per_s": 6.9, "lifetime_ps": 25, "percent_of_heat": 10.4}, {"branch": 1, "at": "q = (1/9, 0, 1/5)", "equivalent_wavevectors": 12, "frequency_cm-1": 36, "speed_km_per_s": 3.1, "lifetime_ps": 51, "percent_of_heat": 7.1}, {"branch": 2, "at": "q = (1/9, 0, 1/5)", "equivalent_wavevectors": 12, "frequency_cm-1": 38, "speed_km_per_s": 4.0, "lifetime_ps": 24, "percent_of_heat": 5.4}, {"branch": 3, "at": "q = (1/9, 0, 1/5)", "equivalent_wavevectors": 12, "frequency_cm-1": 72, "speed_km_per_s": 6.3, "lifetime_ps": 9.6, "percent_of_heat": 5.4}, {"branch": 3, "at": "q = (0, 0, 1/5)", "equivalent_wavevectors": 2, "frequency_cm-1": 40, "speed_km_per_s": 5.5, "lifetime_ps": 57, "percent_of_heat": 4.3}, {"branch": 2, "at": "q = (1/9, 0, 0)", "equivalent_wavevectors": 6, "frequency_cm-1": 36, "speed_km_per_s": 4.1, "lifetime_ps": 24, "percent_of_heat": 3.6}, {"branch": 1, "at": "q = (1/9, 0, 0)", "equivalent_wavevectors": 6, "frequency_cm-1": 26, "speed_km_per_s": 2.9, "lifetime_ps": 40, "percent_of_heat": 2.9}, {"branch": 5, "at": "q = (1/9, 0, 2/5)", "equivalent_wavevectors": 12, "frequency_cm-1": 92, "speed_km_per_s": 4.8, "lifetime_ps": 6.5, "percent_of_heat": 1.7}], "heat_capacity_weighted_anharmonic_linewidth_percent_of_frequency": 2.0, "cubic_forces_at_classical_thermal_displacements_percent_of_harmonic": 14, "four_phonon_percent_of_heat_carrying_phonons_scattering": 3, "tunnelling_percent_of_conductivity": 6}, "structure": {"cell": {"a": 5.009, "c": 9.733}, "sites": [["Y", "2b", 0, 0, 0], ["Al", "2c", "1/3", "2/3", 0.25], ["W", "2d", "2/3", "1/3", 0.25], ["O", "12i", 0.0024, 0.3674, 0.1421]], "relaxed_in": "r²SCAN", "starting_structure": "a calculated one from the Alexandria database"}, "ground_state": {"method": "r²SCAN", "program": "dft", "energy_above_hull_meV_per_atom": 28, "magnetic_order": "none"}, "notes_on_the_results": {"notes": ["The conductivity would be 3% higher without four-phonon scattering, and 1% higher in the relaxation-time approximation.", "Our own correction for the longest sound waves, which phono3py's mesh samples poorly, gives 15% of the conductivity.", "The grains' walls are taken to scatter every phonon. The conductivity in grains includes 0.40 W/(m K) of tunnelling, which was calculated again with the walls' scattering added to the modes' widths. The values by axis within one grain include tunnelling.", "Tunnelling isn't calculated again for the mean values without four-phonon scattering and with one isotope of each element, but is held at 0.41 W/(m K).", "By the fitted force constants, the lowest optical mode at Γ is 96 cm⁻¹, moving the atoms mostly perpendicular to c, with 64% of its kinetic energy on W and 28% on O; and the lowest mode of the waves that double the cell, at M, is 30 cm⁻¹, with 46% of its kinetic energy on Y and 45% on W. Under 40 cm⁻¹ the fit can be off by tens of cm⁻¹, and can hide a weak instability. A mode can be low because its atoms are heavy, so these shares needn't show which atom is held most loosely.", "A separate calculation of its harmonic spectrum, by frozen waves, found no imaginary mode at its own wavevectors."]}, "run_times": {"this_property": ["Drawing of randomly displaced supercells: 2 s on 4 vCPUs (AMD EPYC).", "r²SCAN single point, 76 runs: from 7 s (54 atoms, 2×2×2 k-mesh) to 20 s (90 atoms, 6 k-points) on 16 vCPUs (AMD EPYC), summing to 15 min.", "r²SCAN single point, 6 runs (54 atoms, 6 k-points): 15 to 22 s each on 4 vCPUs (AMD EPYC), summing to 1.9 min.", "r²SCAN DFPT permittivity and Born charges with their ground state (18 atoms, 48 k-points, further k-points of its own for the field's response): 22 s on 16 vCPUs (AMD EPYC).", "phono3py and FourPhonon, phonon Boltzmann transport with three-phonon scattering and randomly sampled four-phonon processes, after a fit of force constants to given forces (18 atoms, 405 three-phonon q-points): 3.9 min on 16 vCPUs (AMD EPYC).", "Together these used 5.2 vCPU-hours."]}}